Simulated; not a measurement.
{"subject": "Segregation of N as an interstitial to the coincidence interface of Al3Sc(111) with two sheets of graphene", "series": ["Guests as interstitials at the coincidence interface of Al3Sc(111) with two sheets of graphene, in which the guest changes", "N as an interstitial at the interfaces of Al3Sc (L12), in which the other material or the faces that meet changes"], "method": "Plane-wave PAW r²SCAN+rVV10, at a cutoff of 510 eV, with no spin–orbit coupling, zero-point energy or entropy. The periodic cell has 136 sites and one guest for every 0.87 nm² of the interface, 10.0 Å from its images. Its size is fixed, and its second interface, whose atoms are held, is 15.6 Å away across the Al3Sc. The learned potential PET-MAD proposed forms at the interface from 66 starts. r²SCAN+rVV10 relaxed 12 of those forms, mostly the likeliest to be lowest. The perfect crystal, in a cell of 108 sites, was searched likewise. Throughout, the perfect crystal included, the guest is an added atom. It may prefer another sort of site, which isn't compared here. A guest beside a vacancy wasn't tried, and a large one may lie lower there. Nor was it tried on the sites of the C or inside that, where it may lie lower. Relaxations ran to 0.015 eV/Å, looser than the program's default, on 4 k-points with a Gaussian smearing of 0.25 eV. Each energy is a single point on 28 k-points, at a smearing of 0.15 eV, with a search for lower electronic states, extrapolated to no smearing. In those the program solves a few k-points and interpolates to the rest, which isn't its default, and the search's trials take a coarser mesh. The other cells' meshes are about as dense. The other methods are such single points on r²SCAN+rVV10's lowest structures, scaled to their own volume of Al3Sc: rev-vdW-DF2 (480 eV, lengths × 1.0035) and RPBE+D4 (480 eV, lengths × 0.9961). Neighbours are an element's atoms up to 1.25 times as far as its nearest. A segregation energy is a form's energy less that of the guest's lowest form in the perfect crystal, so a negative one means that the interface binds it. Whether the guest would dissolve or precipitate isn't tested.", "known_errors": "In our tests on 6 cases at interfaces, twice the area moved the lowest segregation energy by 0.04 eV on average (8% of the mean size, and at most 0.11 eV), and the change in the work of separation by 0.07 eV on average (8% of the mean size, and at most 0.18 eV). Harder searches on other potentials found a form over 0.05 eV lower, in the bulk or at the interface, in none of 20 random cases, and on the faces in 4 of 20. None of those tests had a compound wire or SiO2. An added guest in a conducting compound has many forms. ", "lab_check": "Too few measurements could be compared to pass or fail our segregation energies at interfaces. Against the only one, a loosely measured enthalpy at Al's interface with Al₂O₃, r²SCAN bound the guest too weakly, by 57% of the measured size.", "clean_interface": {"method": "r²SCAN+rVV10", "surface_cells_of_wire_and_partner": [3, 16], "angle_between_their_shortest_lattice_vectors_deg": 30.0, "wire_strain_percent": 0, "partner_principal_strains_percent": [1.8, 1.8], "wire_thickness_A": 15.6, "partner_thickness_A": 7.0, "wire_atoms_in_a_full_layer": 12, "wire_atoms_added_at_the_interface": 0, "wires_outer_layers": [{"atoms": 12, "spacing_from_the_partners_first_layer_A": 3.65}], "pairs_across_the_interface": {"Al-C": {"shortest_A": 3.61}, "Sc-C": {"shortest_A": 3.73}}, "work_of_separation_J_m2": 0.34, "work_of_parting_one_layer_within_the_wire_J_m2": 2.62, "found_by": "learned potentials' searches over translations and the number of the wire's formula units, with the lowest forms relaxed in r²SCAN+rVV10. The orientation and termination were chosen, and the interface was kept sharp."}, "in_the_perfect_crystal": [{"form": "interstitial", "r²SCAN+rVV10": {"nearest_site_of_the_clean_cell_A": 2.04, "guest_to_neighbours_A": {"Al": [2.02, 2.02, 2.02, 2.02], "Sc": [2.16, 2.16]}, "guest_Voronoi_volume_A3": 8.8, "largest_move_of_the_host_A": 0.12, "guest_Bader_charge_e": -2.69, "guest_Hirshfeld_moment_muB": 0.0}, "rev-vdW-DF2": {"guest_Hirshfeld_moment_muB": 0.0}, "RPBE+D4": {"guest_Hirshfeld_moment_muB": 0.0}}, {"form": "interstitial", "r²SCAN+rVV10": {"nearest_site_of_the_clean_cell_A": 1.67, "guest_to_neighbours_A": {"Al": [1.83, 1.83, 1.84], "Sc": [2.06]}, "guest_Voronoi_volume_A3": 10.4, "largest_move_of_the_host_A": 0.16, "guest_Bader_charge_e": -2.43, "guest_Hirshfeld_moment_muB": 0.0, "above_the_lowest_eV": 0.76}}], "at_the_interface": [{"form": "interstitial, 3.1 Å from the plane", "such_places_per_nm2": 3.47, "r²SCAN+rVV10": {"nearest_site_of_the_clean_cell_A": 1.99, "guest_to_neighbours_A": {"Al": [2.0, 2.0, 2.11, 2.13], "Sc": [2.12, 2.14]}, "guest_Voronoi_volume_A3": 9.1, "largest_move_of_the_host_A": 0.2, "guest_Bader_charge_e": -2.64, "guest_Hirshfeld_moment_muB": 0.0, "segregation_energy_eV": -0.61}, "rev-vdW-DF2": {"guest_Hirshfeld_moment_muB": 0.0}, "RPBE+D4": {"guest_Hirshfeld_moment_muB": 0.0}}, {"form": "interstitial, 3.1 Å from the plane", "such_places_per_nm2": 3.47, "r²SCAN+rVV10": {"nearest_site_of_the_clean_cell_A": 1.99, "guest_to_neighbours_A": {"Al": [2.0, 2.0, 2.12, 2.12], "Sc": [2.13, 2.14]}, "guest_Voronoi_volume_A3": 9.1, "largest_move_of_the_host_A": 0.18, "guest_Bader_charge_e": -2.64, "guest_Hirshfeld_moment_muB": 0.0, "segregation_energy_eV": -0.61}}, {"form": "interstitial, 3.1 Å from the plane", "such_places_per_nm2": 3.47, "r²SCAN+rVV10": {"nearest_site_of_the_clean_cell_A": 1.99, "guest_to_neighbours_A": {"Al": [2.0, 2.0, 2.12, 2.12], "Sc": [2.13, 2.14]}, "guest_Voronoi_volume_A3": 9.1, "largest_move_of_the_host_A": 0.14, "guest_Bader_charge_e": -2.64, "guest_Hirshfeld_moment_muB": 0.0, "segregation_energy_eV": -0.6}}, {"form": "interstitial, 1.1 Å from the plane", "such_places_per_nm2": 3.47, "r²SCAN+rVV10": {"nearest_site_of_the_clean_cell_A": 1.7, "guest_to_neighbours_A": {"Al": [1.82, 1.82], "Sc": [1.95]}, "guest_Voronoi_volume_A3": 14.0, "largest_move_of_the_host_A": 0.21, "guest_Bader_charge_e": -2.18, "guest_Hirshfeld_moment_muB": 0.0, "segregation_energy_eV": -0.58}}, {"form": "interstitial, 1.1 Å from the plane", "such_places_per_nm2": 3.47, "r²SCAN+rVV10": {"nearest_site_of_the_clean_cell_A": 1.71, "guest_to_neighbours_A": {"Al": [1.82, 1.82], "Sc": [1.95]}, "guest_Voronoi_volume_A3": 14.0, "largest_move_of_the_host_A": 0.2, "guest_Bader_charge_e": -2.18, "guest_Hirshfeld_moment_muB": 0.0, "segregation_energy_eV": -0.57}}, {"form": "interstitial, 1.7 Å from the plane", "such_places_per_nm2": 3.47, "r²SCAN+rVV10": {"nearest_site_of_the_clean_cell_A": 1.69, "guest_to_neighbours_A": {"Al": [1.88, 1.88, 1.89], "Sc": [2.44]}, "guest_Voronoi_volume_A3": 13.9, "largest_move_of_the_host_A": 0.21, "guest_Bader_charge_e": -2.38, "guest_Hirshfeld_moment_muB": 0.0, "segregation_energy_eV": -0.54}}], "lowest_form": {"segregation_energy_eV": {"r²SCAN+rVV10": -0.61, "rev-vdW-DF2": -0.61, "RPBE+D4": -0.6}, "agreement": "The methods agree on the sign. In r²SCAN+rVV10, rev-vdW-DF2 and RPBE+D4 the interface binds the guest. They span 0.01 eV, or 2% of the largest."}, "cohesion": {"method": "The cell is parted between its two materials by 13 Å of vacuum, with a dipole correction, and relaxed. The change in the work of separation is the guest's energy on the faces less that in its lowest form at the interface (Rice and Wang's measure), so a positive one strengthens it and a negative one embrittles it. This is ideal brittle parting, with no plasticity, and it matters only as far as the guest gathers there. r²SCAN+rVV10 relaxed 5 of the potential's forms on the faces. The two materials stay joined at the cell's second interface.", "lab_check": "This sort missed its lab check, of the sign of a guest's effect on adhesion. With the guest in the lowest form that counted on either face, r²SCAN (in some cases r²SCAN+rVV10) had the right sign in 12 of 13 cases where it lowers a measured adhesion, and in 6 of 11 where it raises one (3 of 11 before we found values on oxides' faces unsound, and stopped counting them). With the guest kept on the wire's face those were 9 of 13 and 9 of 11. Most of the measurements are loose, and a bare face can be far more reactive than a real one.", "with_the_guest_on_the_face_of_the_wire": {"form": "added, 1.3 Å beneath the outermost plane of the face of Al3Sc", "r²SCAN+rVV10": {"guest_to_neighbours_A": {"Al": [2.0, 2.0, 2.13, 2.13], "Sc": [2.12, 2.13]}, "guest_Voronoi_volume_A3": 9.1, "largest_move_of_the_host_A": 0.19, "guest_Bader_charge_e": -2.64, "guest_Hirshfeld_moment_muB": 0.0, "change_in_work_function_eV": -0.05, "segregation_energy_eV": -0.62}, "rev-vdW-DF2": {"guest_Hirshfeld_moment_muB": 0.0}, "RPBE+D4": {"guest_Hirshfeld_moment_muB": 0.0}, "change_in_work_of_separation_eV_per_guest": {"r²SCAN+rVV10": -0.01, "rev-vdW-DF2": -0.01, "RPBE+D4": 0.0}, "at_this_coverage": {"r²SCAN+rVV10": {"J_m2": 0.0, "percent_of_the_clean_work": -0.5}}, "agreement": "In r²SCAN+rVV10, rev-vdW-DF2 and RPBE+D4 the value is within 0.05 eV of zero."}, "with_the_guest_on_the_face_of_the_other_material": {"form": "added, 1.5 Å beyond the outermost plane of the face of C", "r²SCAN+rVV10": {"guest_to_neighbours_A": {"C": [1.46, 1.46]}, "largest_move_of_the_host_A": 0.36, "guest_Bader_charge_e": -0.58, "guest_Hirshfeld_moment_muB": 0.71, "change_in_work_function_eV": 0.47, "segregation_energy_eV": 4.95}, "rev-vdW-DF2": {"guest_Hirshfeld_moment_muB": 0.52}, "RPBE+D4": {"guest_Hirshfeld_moment_muB": 0.54}, "change_in_work_of_separation_eV_per_guest": {"r²SCAN+rVV10": 5.56, "rev-vdW-DF2": 5.52, "RPBE+D4": 5.51}, "at_this_coverage": {"r²SCAN+rVV10": {"J_m2": 1.03, "percent_of_the_clean_work": 302.9}}, "agreement": "The methods agree on the sign. In r²SCAN+rVV10, rev-vdW-DF2 and RPBE+D4 it raises the work of this parting, which isn't the easiest. They span 0.05 eV, or 1% of the largest."}}, "structure": {"about": "The lowest form at the interface, relaxed in r²SCAN+rVV10, in Å, from the guest outwards. The interface is normal to z.", "cell": [[8.655, 4.997, 0.0], [-8.655, 4.997, 0.0], [0.0, 0.0, 22.606]], "atoms": "N 0.00 0.00 0.00; Al -1.42 0.87 -1.11; Al 0.04 -1.66 -1.11; Al 1.42 -0.83 1.32; Sc -1.49 -0.85 1.26; Al -0.02 1.66 1.33; Sc 1.50 0.86 -1.26; Al -2.91 -1.68 -1.13; Al 2.92 -1.68 -1.15; Al 0.00 3.37 -1.15; Al 2.88 1.67 1.29; Al 0.04 0.02 -3.57; Al 0.07 -3.33 1.34; Al -2.86 1.73 1.34; Al 1.48 -4.11 -1.11; Al -2.82 3.34 -1.11; Sc -1.42 -4.12 -1.19; Sc -4.28 0.84 -1.19; Sc 4.29 -0.83 1.15; Sc 1.42 4.15 1.15; Sc -1.39 2.51 -3.51; Sc 1.48 -2.47 -3.51; Al -2.84 0.00 -3.53; Al -1.42 -2.47 -3.53; Al 4.36 0.87 -1.15; Al 1.48 2.54 -3.57; Al 2.94 0.01 -3.57; Al -4.39 -0.89 1.30; C 0.14 -0.65 4.93; C 0.86 0.60 4.93; C -1.30 -0.65 4.91; C 0.14 1.85 4.94; C -2.03 0.60 4.92; C 0.86 -1.90 4.94; C -1.31 1.85 4.93; C 2.30 0.60 4.93; C -2.03 -1.90 4.92; C 2.30 -1.90 4.94; C 3.02 -0.65 4.92; C 0.14 -3.15 4.94; C 0.86 3.10 4.94; C -1.30 -3.15 4.93; Al 5.68 1.65 1.29; C -3.47 0.60 4.93; Al -5.73 -1.65 -1.15; C 3.02 1.85 4.93; Al -4.28 2.50 -3.53; Al 0.03 -4.96 -3.53; Sc -4.30 -2.48 -3.53; Sc -1.41 -0.82 -5.90; Al 0.04 1.69 -5.90; Al 1.48 -0.82 -5.90; Al -5.77 1.64 1.31; C -2.03 3.10 4.93; C 2.30 3.10 4.94; C -3.47 -1.90 4.93; C -4.19 -0.65 4.94; C 0.14 4.35 4.94; C 3.02 -3.15 4.94; C 4.46 -0.65 4.92; C 0.86 -4.40 4.95; Al -5.73 0.02 -3.53; C -4.19 1.85 4.94; Al -2.84 1.68 -5.89; Al 0.04 -3.31 -5.89; Al 2.92 1.68 -5.90; Al 5.81 0.02 -3.53; C 4.46 1.85 4.93; C 5.19 0.60 4.92; Al -4.29 -0.82 -5.90; Al -2.85 -3.32 -5.90; Al 7.19 -0.81 1.31; Al -1.40 4.18 -5.89; Sc 4.37 -0.82 -5.90; C 5.19 -1.90 4.93; C -5.63 -0.65 4.95; C -6.35 0.60 4.95; C 6.63 0.60 4.93; C -0.68 0.42 8.25; C 0.04 -0.83 8.25; Al -5.73 1.68 -5.89; Sc 1.49 0.85 -8.23; C 0.05 1.67 8.27; C 1.49 -0.83 8.26; Al -1.40 0.82 -8.29; Al 0.02 -1.64 -8.29; C -2.12 0.42 8.25; C -0.68 -2.08 8.25; C 1.49 1.67 8.27; C 2.21 0.42 8.27; C -2.84 -0.83 8.25; C -2.12 -2.08 8.25; C -0.68 2.92 8.28; C 2.21 -2.08 8.28; C 7.35 -0.65 4.94; C -2.84 1.67 8.26; C 0.04 -3.33 8.27; Al -2.82 -1.64 -8.29; Al 0.06 3.36 -8.29; Al 2.95 -1.64 -8.29; C -2.12 2.92 8.28; C 1.49 -3.33 8.28; C 2.21 2.92 8.28; C 3.65 0.42 8.27; C 0.05 4.17 8.28; C 3.65 -2.08 8.27; Sc -4.28 0.85 -8.23; Sc -1.40 -4.15 -8.23; Sc -7.18 -0.81 -5.90; C -4.28 -0.83 8.27; C -2.84 -3.33 8.26; C 4.37 -0.83 8.27; Al 4.37 0.81 -8.29; C -4.28 1.67 8.27; C -0.68 -4.58 8.27; C 4.37 1.67 8.28; C -5.00 0.42 8.27; C -5.00 -2.08 8.28; C 5.81 -0.83 8.27; Al -5.75 -1.64 -8.29; Al 5.79 -1.64 -8.29; C -6.45 0.42 8.28; C 6.54 0.42 8.27; Al 0.02 -0.01 -10.72; Sc -1.40 2.50 -10.59; C -7.17 -0.83 8.27; Sc 1.49 -2.49 -10.59; Al -7.17 0.82 -8.29; Al -2.81 -0.01 -10.72; Al -1.40 -2.46 -10.72; Al 1.49 2.53 -10.73; Al 2.96 -0.01 -10.73; Sc -4.28 -2.49 -10.59; Al 4.37 -2.47 -10.73; Al -5.75 -0.01 -10.73; Al 5.79 -0.01 -10.73; Al -8.59 -0.01 -10.73"}, "run_times": ["r²SCAN+rVV10 stresses of the perfect crystal, for its lattice, in the DFT code (4 atoms): 7 s on 16 vCPUs (AMD EPYC).", "relaxations with the learned potential PET-MAD, which propose the guest's sites, 3 runs (108 to 136 atoms): 121 to 291 s each on 16 vCPUs (AMD EPYC, Intel Xeon).", "r²SCAN+rVV10 relaxation, 26 runs (108 to 137 atoms): 74 to 2,471 s each on 8 vCPUs (AMD EPYC, Intel Xeon).", "r²SCAN+rVV10 single point, with a search for lower electronic states, in the DFT code, 3 runs (108 to 109 atoms): 267 to 522 s each on 8 vCPUs (AMD EPYC, Intel Xeon).", "rev-vdW-DF2 stresses of the perfect crystal, for its lattice, in the DFT code (4 atoms): 7 s on 16 vCPUs (AMD EPYC).", "rev-vdW-DF2 single point, with a search for lower electronic states, in the DFT code, 2 runs (108 to 109 atoms): 110 to 268 s each on 8 vCPUs (AMD EPYC, Intel Xeon).", "RPBE+D4 stresses of the perfect crystal, for its lattice, in the DFT code (4 atoms): 8 s on 16 vCPUs (AMD EPYC).", "RPBE+D4 single point, with a search for lower electronic states, in the DFT code, 2 runs (108 to 109 atoms): 127 to 135 s each on 8 vCPUs (AMD EPYC).", "r²SCAN+rVV10 single point, with a search for lower electronic states, in the DFT code, 5 runs (136 to 137 atoms): 331 to 1,508 s each on 16 vCPUs (AMD EPYC, Intel Xeon).", "r²SCAN+rVV10 single point, with a search for lower electronic states, in the DFT code, 7 runs (136 to 137 atoms): 25 to 38 s each on one H200.", "rev-vdW-DF2 single point, with a search for lower electronic states, in the DFT code, 2 runs (136 to 137 atoms): 16 to 17 s each on one H200.", "RPBE+D4 single point, with a search for lower electronic states, in the DFT code, 2 runs (136 to 137 atoms): 15 to 16 s each on one H200.", "rev-vdW-DF2 single point, with a search for lower electronic states, in the DFT code, 3 runs (136 to 137 atoms): 222 to 313 s each on 16 vCPUs (AMD EPYC, Intel Xeon).", "RPBE+D4 single point, with a search for lower electronic states, in the DFT code, 3 runs (136 to 137 atoms): 439 to 1,646 s each on 16 vCPUs (Intel Xeon)."]}